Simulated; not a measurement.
{"formula": "TmRuSi", "space_group": "Pnma", "property": "phonon spectrum", "method": {"name": "harmonic phonons by finite displacements in r²SCAN", "program": "Our DFT code for the forces and phonopy 4.13 for the interpolation, with our own scripts for the force constants and sums", "known_error": "In our tests on crystals that r²SCAN makes metals without moments, the entropy at 298 K was typically 2% from the measured one and at worst 13% too low (13 crystals), the highest optical frequency at Γ, without any longitudinal shift, typically 4% and at worst 14% (14), and the zone's boundary wasn't tested."}, "notes": ["The force constants are from frozen waves at 10 distinct wavevectors, on a superlattice that is at least 14 Å across.", "The electrons are smeared by 0.15 eV, which weakens any anomaly that comes from the Fermi surface.", "The sums over the modes are given whether or not the crystal survives to each temperature, and leave out anharmonicity, thermal expansion and the electrons' part.", "The sums also lack the part of the 4f electrons that are held in the core.", "The k-points can move a metal's low modes far: in our tests a denser mesh raised one by half in one metal, and made a large imaginary one real in another.", "An instability that the Fermi surface causes between the calculated wavevectors could be missed, as could a weak one to a uniform strain.", "The Debye temperature is that of a Debye spectrum with the same mean frequency, and can lie far from the usual one, which rests on the sound waves.", "The dispersion's lines are in the reciprocal axes of the conventional cell, and run from Γ up to the wave that doubles the primitive cell. A point with * is interpolated, which is least sure for the lowest branches, and can make a real mode imaginary.", "Wavevectors q are in the reciprocal axes of the conventional cell.", "Our tests of these vibrations against measurement had no crystal with a partly filled 4f shell in the core.", "The remaining notes are on the crystal's structure and ground state.", "Tm is calculated as trivalent, with its 4f electrons held in the core, so their moment and levels are left out. Its PAW file is pslibrary's, regenerated with an added f projector that was set by agreement with VASP."], "caution": "The crystal's structure or ground state is in some doubt; see the notes after the results.", "structure": {"cell": {"a": 6.885, "b": 4.275, "c": 7.028}, "sites": [["Tm", "4c", 0.0129, 0.25, 0.1884], ["Ru", "4c", 0.3458, 0.25, 0.9347], ["Si", "4c", 0.1972, 0.25, 0.6066]], "relaxed_in": "r²SCAN", "starting_structure": "a calculated one from the Materials Project"}, "values": {"has_imaginary_modes": false, "highest_frequency_cm-1": 365, "optical_frequencies_at_gamma_cm-1": [90, 93, 99, 103, 106, 107, 113, 115, 121, 133, 134, 135, 137, 139, 148, 153, 154, 167, 174, 180, 188, 260, 267, 285, 286, 326, 327, 331, 335, 345, 346, 351, 359], "frequencies_at_zone_boundary_cm-1": {"q = (0, 0, 1/2)": [56, 56, 65, 65, 96, 96, 105, 105, 108, 108, 110, 110, 119, 119, 131, 131, 156, 156, 159, 159, 159, 159, 186, 186, 269, 269, 274, 274, 329, 329, 332, 332, 347, 347, 356, 356], "q = (1/2, 0, 0)": [57, 57, 67, 67, 91, 91, 97, 97, 112, 112, 118, 118, 132, 132, 137, 137, 151, 151, 155, 155, 166, 166, 186, 186, 263, 263, 282, 282, 327, 327, 332, 332, 339, 339, 351, 351], "q = (1/2, 0, 1/2)": [71, 71, 77, 77, 81, 81, 94, 94, 108, 108, 113, 113, 139, 139, 142, 142, 152, 152, 156, 156, 170, 170, 178, 178, 269, 269, 274, 274, 329, 329, 331, 331, 343, 343, 349, 349], "q = (0, 1/2, 0)": [73, 73, 86, 86, 90, 90, 98, 98, 108, 108, 121, 121, 129, 129, 137, 137, 152, 152, 157, 157, 177, 177, 184, 184, 258, 258, 265, 265, 331, 331, 332, 332, 342, 342, 362, 362], "q = (0, 1/2, 1/2)": [79, 79, 79, 79, 87, 87, 105, 105, 113, 113, 118, 118, 130, 130, 143, 143, 149, 149, 160, 160, 181, 181, 187, 187, 258, 258, 260, 260, 333, 333, 334, 334, 351, 351, 351, 351], "q = (1/2, 1/2, 0)": [81, 81, 81, 81, 100, 100, 100, 100, 111, 111, 111, 111, 130, 130, 130, 130, 160, 160, 160, 160, 181, 181, 181, 181, 261, 261, 261, 261, 333, 333, 333, 333, 347, 347, 347, 347], "q = (1/2, 1/2, 1/2)": [85, 85, 85, 85, 99, 99, 99, 99, 114, 114, 114, 114, 137, 137, 137, 137, 155, 155, 155, 155, 183, 183, 183, 183, 258, 258, 258, 258, 330, 330, 330, 330, 348, 348, 348, 348]}, "dispersion_cm-1": {"(ζ, 0, 0)": {"ζ = 0": [0, 0, 0, 90, 93, 99, 103, 106, 107, 113, 115, 121, 133, 134, 135, 137, 139, 148, 153, 154, 167, 174, 180, 188, 260, 267, 285, 286, 326, 327, 331, 335, 345, 346, 351, 359], "ζ = 1/4*": [29, 36, 58, 82, 91, 91, 95, 106, 108, 115, 118, 123, 129, 135, 135, 137, 144, 149, 153, 156, 165, 170, 186, 187, 261, 266, 283, 284, 325, 329, 330, 334, 342, 342, 350, 356], "ζ = 1/2": [57, 57, 67, 67, 91, 91, 97, 97, 112, 112, 118, 118, 132, 132, 137, 137, 151, 151, 155, 155, 166, 166, 186, 186, 263, 263, 282, 282, 327, 327, 332, 332, 339, 339, 351, 351]}, "(0, ζ, 0)": {"ζ = 0": [0, 0, 0, 90, 93, 99, 103, 106, 107, 113, 115, 121, 133, 134, 135, 137, 139, 148, 153, 154, 167, 174, 180, 188, 260, 267, 285, 286, 326, 327, 331, 335, 345, 346, 351, 359], "ζ = 1/4*": [52, 53, 79, 81, 92, 93, 102, 104, 105, 108, 112, 113, 122, 129, 139, 139, 149, 150, 158, 161, 162, 169, 174, 189, 260, 260, 272, 273, 328, 331, 333, 336, 341, 347, 349, 363], "ζ = 1/2": [73, 73, 86, 86, 90, 90, 98, 98, 108, 108, 121, 121, 129, 129, 137, 137, 152, 152, 157, 157, 177, 177, 184, 184, 258, 258, 265, 265, 331, 331, 332, 332, 342, 342, 362, 362]}, "(0, 0, ζ)": {"ζ = 0": [0, 0, 0, 90, 93, 99, 103, 106, 107, 113, 115, 121, 133, 134, 135, 137, 139, 148, 153, 154, 167, 174, 180, 188, 260, 267, 285, 286, 326, 327, 331, 335, 345, 346, 351, 359], "ζ = 1/4*": [29, 33, 52, 79, 93, 97, 103, 104, 111, 112, 113, 115, 127, 129, 131, 133, 146, 150, 157, 157, 164, 171, 179, 190, 263, 268, 279, 282, 327, 328, 331, 334, 346, 347, 353, 358], "ζ = 1/2": [56, 56, 65, 65, 96, 96, 105, 105, 108, 108, 110, 110, 119, 119, 131, 131, 156, 156, 159, 159, 159, 159, 186, 186, 269, 269, 274, 274, 329, 329, 332, 332, 347, 347, 356, 356]}}, "density_of_states": {"bin_width_cm-1": 20, "percent_of_modes": [0, 1, 2, 5, 11, 13, 10, 12, 8, 4, 0, 0, 2, 8, 0, 0, 11, 10, 0]}, "mean_frequency_cm-1": 188, "mean_frequency_by_element_cm-1": {"Tm": 106, "Ru": 157, "Si": 300}, "debye_temperature_of_the_mean_frequency_K": 360, "widest_gap_cm-1": 67, "branch_groups": [{"branches": 24, "range_cm-1": [0, 190], "kinetic_energy_percent": {"Tm": 49, "Ru": 47}}, {"branches": 4, "range_cm-1": [257, 286], "kinetic_energy_percent": {"Si": 91}}, {"branches": 8, "range_cm-1": [325, 365], "kinetic_energy_percent": {"Si": 93}}], "zero_point_energy_meV_per_atom": 34.9, "vibrational_free_energy_meV_per_atom": {"50 K": 34, "100 K": 31, "200 K": 13, "298 K": -15, "600 K": -144, "1000 K": -373}, "vibrational_entropy_J_per_K_mol_atoms": {"50 K": 3.1, "100 K": 10.5, "200 K": 23.1, "298 K": 31.9, "600 K": 48.6, "1000 K": 61.2}, "isochoric_heat_capacity_J_per_K_mol_atoms": {"50 K": 6.9, "100 K": 14.7, "200 K": 21.0, "298 K": 23.0, "600 K": 24.4, "1000 K": 24.8}, "isochoric_specific_heat_at_298_K_J_per_g_K": 0.231, "mean_on_site_force_constant_N_per_m": {"Tm": 127, "Ru": 161, "Si": 156}, "rms_displacement_along_one_axis_at_298_K_Å": {"Tm": 0.074, "Ru": 0.067, "Si": 0.073}, "rms_displacement_along_one_axis_at_0_K_Å": {"Tm": 0.032, "Ru": 0.034, "Si": 0.047}, "rms_displacement_by_axis_at_298_K_Å": {"Tm": {"a": 0.075, "b": 0.073, "c": 0.072}, "Ru": {"a": 0.065, "b": 0.065, "c": 0.071}, "Si": {"a": 0.069, "b": 0.069, "c": 0.082}}}, "ground_state": {"method": "r²SCAN", "program": "our DFT code", "energy_above_hull_meV_per_atom": 0, "magnetic_order_without_4f_moments": "none"}, "notes_on_the_results": {"notes": ["The zone's boundary is listed only where a wave doubles the cell. The softest mode there has 73% of its kinetic energy on Tm and 20% on Ru, and moves the atoms mostly along a. Tm moves furthest.", "The remaining notes are on the crystal's structure and ground state.", "Learned potentials relaxed some other structures of this formula and put them higher, and DFT didn't calculate them, so one may still be lower."]}, "run_times": {"this_property": ["Our DFT code, r²SCAN single point, 69 runs: from 23 s (12 atoms, 512 k-points) to 11 min (48 atoms, 128 k-points) on 16 vCPUs, summing to 4.2 h.", "phonopy, phonon spectrum and thermal properties from given force constants (12 atoms): 2 s on 4 vCPUs (AMD EPYC).", "phonopy, phonon density of states from given force constants (12 atoms): 2 s on 4 vCPUs (AMD EPYC).", "phonopy, phonon dispersion from given force constants (12 atoms): 2 s on 4 vCPUs (AMD EPYC).", "Together these used 67 vCPU-hours."]}}